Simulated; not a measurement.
{"formula": "La2Ni3RhGe4", "space_group": "P-4m2", "property": "Bader charges", "method": {"name": "r²SCAN, with Bader's analysis of the density", "program": "our DFT code", "known_error": "In our tests on over 100 crystals, our DFT code's and VASP's mean charges of an element differed by 0.01 e in the median, and by about 0.3 e at most, in perchlorates, where our DFT code's match a calculation with all the electrons."}, "notes": ["Sites are numbered by element in the order of the structure's list, and are given only where an element's atoms differ by 0.05 e or more.", "A Bader charge is not an oxidation state: in a salt it's usually smaller, and in an alloy it also counts how the atoms share the space.", "Our own script averages the atoms' charges, and gives any maximum of the density on a bond between two like atoms of a non-metal or metalloid to those atoms.", "Electrons between the atoms, as in an electride, count as an atom's unless the density has a maximum there."], "caution": "The crystal's structure or ground state is in some doubt; see the notes after the results.", "structure": {"cell": {"a": 4.192, "c": 9.908}, "sites": [["La", "2g", 0, 0.5, 0.2564], ["Ni", "1a", 0, 0, 0], ["Ni", "2g", 0, 0.5, 0.6212], ["Rh", "1b", 0.5, 0.5, 0], ["Ge", "1c", 0.5, 0.5, 0.5], ["Ge", "1d", 0, 0, 0.5], ["Ge", "2g", 0, 0.5, 0.8677]], "relaxed_in": "r²SCAN", "starting_structure": "a calculated one from the Alexandria database"}, "values": {"mean_charges_e": {"La": 1.55, "Ni": -0.41, "Rh": -0.73, "Ge": -0.29}, "charges_of_unlike_sites_e": {"Ni1": -0.2, "Ni2": -0.51}, "mean_basin_volumes_Å3": {"La": 20.4, "Ni": 14.6, "Rh": 19.3, "Ge": 17.5}}, "ground_state": {"method": "r²SCAN", "program": "our DFT code", "energy_above_hull_meV_per_atom": 18, "magnetic_order": "ferromagnetic", "kind_of_order_is_decided_in_this_method": false}, "notes_on_the_results": {"notes": ["The remaining notes are on the crystal's structure and ground state.", "The magnetic order is undecided, since the lowest states are too close to rank with confidence. DFT often gives a metal weak moments that the real one lacks, so this one's may not be real."]}, "run_times": {"this_property": ["Our DFT code, r²SCAN single point with Bader charges (10 atoms, 576 k-points, spin-polarised): 49 s on 16 vCPUs (AMD EPYC)."]}}